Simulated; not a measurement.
{"formula": "K3GaTe3", "space_group": "P2_1/c", "property": "effective masses", "method": {"name": "r²SCAN+rVV10 without spin–orbit coupling or phonons, as the bare bands' conductivity masses, averaged over each edge's carriers at 300 K", "program": "The DFT code and BoltzTraP2 26.3.1", "known_error": "In our tests against HSE06 with spin–orbit coupling, r²SCAN's mean masses were 8% off for the electrons of 12 semiconductors and 13% off for the holes of nine, which were mostly too light."}, "notes": ["A carrier's mass is the harmonic mean over directions.", "The distance to the next band is the least at one k-point, among the states within 0.1 eV of the edge.", "Spin–orbit coupling on its heavy atoms can change the masses markedly.", "Coordinates of k are in the reciprocal axes of the conventional cell.", "The remaining notes are on the crystal's structure and ground state.", "The gap in r²SCAN+rVV10 is typically 20 to 30% too narrow, by our tests.", "With spin–orbit coupling a gap in r²SCAN+rVV10 is usually too narrow, so it needn't be nearer the real one than the gap without."], "caution": "Some of these results are doubtful; see the notes after them.", "structure": {"cell": {"a": 8.566, "b": 13.507, "c": 11.19, "beta": 127.26}, "sites": [["K", "4e", 0.1214, 0.1876, 0.4106], ["K", "4e", 0.3357, 0.5948, 0.1012], ["K", "4e", 0.3585, 0.6117, 0.5241], ["Ga", "4e", 0.066, 0.5659, 0.6664], ["Te", "4e", 0.1354, 0.0596, 0.7309], ["Te", "4e", 0.1656, 0.1116, 0.13], ["Te", "4e", 0.3604, 0.6888, 0.8177]], "relaxed_in": "r²SCAN+rVV10", "starting_structure": "a calculated one from the Materials Project"}, "values": {"electron_mass_mₑ": 0.91, "electron_masses_by_direction_mₑ": {"along b": 0.6, "at 8° from the normal to the ab plane": 0.88, "at 8° from a": 1.9}, "electron_density_of_states_mass_mₑ": 0.99, "effective_density_of_conduction_states_at_300_K_per_cm3": 2.5e+19, "conduction_bottom_at": "Γ", "distance_to_the_next_conduction_band_eV": 0.38, "hole_mass_mₑ": 2.3, "hole_masses_by_direction_mₑ": {"at 4° from c": 1.4, "along b": 2.0, "at 4° from the normal to the bc plane": 8.1}, "hole_density_of_states_mass_mₑ": 3.6, "effective_density_of_valence_states_at_300_K_per_cm3": 1.7e+20, "valence_top_at": "near k = (0.54, 0, −0.3)", "distance_to_the_next_valence_band_eV": 0.0}, "ground_state": {"method": "r²SCAN+rVV10", "program": "dft", "energy_above_hull_meV_per_atom": 5, "magnetic_order": "none"}, "notes_on_the_results": {"notes": ["With spin–orbit coupling the valence top is at Γ, so the holes' masses may differ from these.", "The remaining notes are on the crystal's structure and ground state.", "The crystal lies 5 meV per atom above another structure of this formula, one from Alexandria in space group Cmce.", "The ground state's band edges weren't searched for again with spin–orbit coupling, so its gap with that may be too wide."]}, "run_times": {"this_property": ["r²SCAN+rVV10 single point with band energies, 7 runs (28 atoms, 12 k-points): from 12 s (bands at 1 k-point) to 3.0 min (bands at 251 k-points) on 16 vCPUs (AMD EPYC), summing to 11 min.", "BoltzTraP2, band interpolation and Boltzmann transport (28 atoms, 12 bands, 676 irreducible k-points): 14 s on 4 vCPUs (AMD EPYC).", "Together these used 3.0 vCPU-hours."]}}